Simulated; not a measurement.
{"formula": "Cs3NaU2Se6", "space_group": "C2/m", "property": "orbital make-up of the electronic states", "method": {"name": "r²SCAN+rVV10, with Löwdin's projections of the states", "program": "our DFT code", "known_error": "In our tests on 61 crystals, our DFT code and VASP agreed within 0.05 eV on a centre and 1 point on a share nine times in ten, but another choice of orbitals often changes a share by 10 to 60% of itself, and typically moves a centre by 0.1 eV, or by 0.3 for an early metal's d and 0.7 for a metal's p."}, "notes": ["Our DFT code projects the states on free atoms' orbitals, made orthogonal by Löwdin's method, and our own script averages over energy, so counts and shares are approximate.", "A shell's centre is the mean energy of the middle 80% of its filled states, over all its element's atoms, and its marks are the means around their 10% and 90% points. Its count includes its share of the bonds, so a formally empty shell has one too.", "Energies are from the Fermi level, and states are counted down to −12 eV, or −17 for Cs 5p, U 6d and Se 4p. A shell may have gaps between its marks, so its centre is a mean and needn't be a level. Weight in a distant band can pull a mark far out, and the centre too.", "In reality the 5f states of U are much changed by spin–orbit coupling and by correlation, which are left out, so their figures are only a rough guide.", "Densities of states are of both spins, and are converged to about 5%, except beside narrow peaks and in dips. Those at the Fermi level are averaged over about 0.1 eV, so beside a steep edge they take in its tail.", "The empty d shell of Cs isn't projected on, though those of Ca, Sr and Ba are. So the other atoms' figures take in part of that weight, and can read up to about a fifth higher than they would beside one of those three.", "The rest of the states lies in shells that aren't named, such as most elements' outer s, or in no orbital, as between the atoms. Most metals' empty p shells aren't projected on, so their neighbours' counts and shares take in part of that weight.", "The d shell of U is wide enough to take in part of the neighbours' states, so its weight in the filled states and at the Fermi level can be too high.", "These states are calculated without spin–orbit coupling, which would split Cs 5p and Se 4p.", "The remaining notes are on the crystal's structure and ground state.", "A partly filled 5f shell has several states in r²SCAN, and a calculation can end in one that is up to 0.1 eV per atom above the lowest, with another gap and another ranking of the magnetic orders.", "The ground state's moments on uranium are the spins alone, without the orbital moments that spin–orbit coupling brings. The real moments on uranium, and their order, may be quite different, or they may vanish.", "r²SCAN puts the filled 5f levels of uranium too high and the empty ones too low, which can close a gap, and then makes its magnetic order unreliable.", "The ground state's two gaps alone don't show whether spin–orbit coupling has inverted the bands.", "r²SCAN+rVV10 can give a metal moments that are too large, or that the real one lacks, and can choose the wrong order."], "caution": "The crystal's structure or ground state is in some doubt; see the notes after the results.", "values": {"filled_shells": {"Cs 5p": {"electrons_per_atom": 6.0, "centre_eV": -9.47, "lower_mark_eV": -9.9, "upper_mark_eV": -9.2}, "U 6d": {"electrons_per_atom": 2.4, "centre_eV": null, "lower_mark_eV": null, "upper_mark_eV": -2.3}, "U 5f": {"electrons_per_atom": 2.9, "centre_eV": -1.02, "lower_mark_eV": -2.3, "upper_mark_eV": -0.2}, "Se 4p": {"electrons_per_atom": 4.7, "centre_eV": -2.59, "lower_mark_eV": -3.7, "upper_mark_eV": -1.8}}, "states_at_the_fermi_level_per_eV_per_atom": 0.18, "mean_states_per_eV_per_atom_in_ranges_from_the_fermi_level": {"−1.5 to 0 eV": 0.22, "−0.3 to 0 eV": null, "0 to 0.3 eV": 0.21, "0 to 1.5 eV": 0.68}, "shares_at_the_fermi_level_percent": {"U 5f": 80, "Se 4p": 11, "U 6d": 5, "the rest": 3}, "states_at_the_fermi_level_per_eV_per_atom_of_its_element": {"U 6d": 0.055, "U 5f": 0.85, "Se 4p": 0.04}}, "structure": {"cell": {"a": 7.426, "b": 12.859, "c": 8.635, "beta": 106.41}, "sites": [["Cs", "2a", 0, 0, 0], ["Cs", "4g", 0, 0.3447, 0], ["Na", "2d", 0, 0.5, 0.5], ["U", "4h", 0, 0.1674, 0.5], ["Se", "4i", 0.2054, 0, 0.6837], ["Se", "8j", 0.2427, 0.3204, 0.6905]], "relaxed_in": "r²SCAN+rVV10", "starting_structure": "a calculated one from the Alexandria database"}, "ground_state": {"method": "r²SCAN+rVV10", "program": "our DFT code", "energy_above_hull_meV_per_atom": 0, "magnetic_order": "ferromagnetic", "kind_of_order_is_decided_in_this_method": false}, "notes_on_the_results": {"notes": ["Part of U 6d lies far down, among the s bands, which pull its lower mark down to −12.8 eV, and can pull its centre too, which comes out at −4.33 eV, so neither is given as a value.", "No value is given for the mean density of states from −0.3 to 0 eV, since the k-mesh may be too coarse for it.", "Within 1.5 eV of the Fermi level the density of states, per eV and atom and averaged over about 0.1 eV, is highest (2.55) at the upper end of that range. Unaveraged, it is under 0.002, as in a gap or a very light band, from about −1.52 to −0.87 eV.", "The remaining notes are on the crystal's structure and ground state.", "The magnetic order is undecided, since the states that were compared may fill their orbitals differently.", "The ground state's bands, in r²SCAN+rVV10, touch or overlap only slightly, and that functional can close a real gap."]}, "run_times": {"this_property": ["Our DFT code, r²SCAN+rVV10 single point with density of states (12 atoms, 180 k-points, 968-point k-mesh for the density of states, spin-polarised): 4.4 min on 16 vCPUs (Intel Xeon)."]}}